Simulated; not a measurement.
{"formula": "As4Se2S3", "space_group": "C2/c", "property": "electric field gradients and quadrupole couplings", "method": {"name": "r²SCAN+rVV10", "program": "dft", "known_error": "In our tests on 74 crystals, 83 quadrupole couplings of various elements lay typically 10% from the measured ones, and within 25% four times in five, though small ones can be far off."}, "notes": ["The gradients are for atoms at rest. Vzz is the tensor's principal value of largest size. A coupling is the size of eQVzz/h, for the isotope's tabulated quadrupole moment Q (Stone, IAEA, INDC(NDS)-0833, 2021). A site's number counts its element's sites in the structure's order."], "caution": "Some of these results are doubtful; see the notes after them.", "values": {"sites": {"As1": {"Vzz_1e21_V_per_m2": -14.7, "asymmetry": 0.33, "Vzz_axis": "at 60° to its shortest bond (to S)", "isotope": "75As", "quadrupole_coupling_size_MHz": 111, "highest_NQR_line_MHz": 56.3}, "As2": {"Vzz_1e21_V_per_m2": -16.4, "asymmetry": 0.67, "Vzz_axis": "at 79° to its shortest bond (to S)", "isotope": "75As", "quadrupole_coupling_size_MHz": 123, "highest_NQR_line_MHz": 66.2}, "Se": {"Vzz_1e21_V_per_m2": -39.4, "asymmetry": 0.5}, "S1": {"Vzz_1e21_V_per_m2": -16.8, "asymmetry": 0.86, "isotope": "33S", "quadrupole_coupling_size_MHz": 28.3, "highest_NQR_line_MHz": 15.8}, "S2": {"Vzz_1e21_V_per_m2": -18.8, "asymmetry": 0.28, "isotope": "33S", "quadrupole_coupling_size_MHz": 31.5, "highest_NQR_line_MHz": 16.0}}}, "structure": {"cell": {"a": 9.996, "b": 11.161, "c": 8.758, "beta": 109.2}, "sites": [["As", "8f", 0.1029, 0.0693, 0.1504], ["As", "8f", 0.1064, 0.4435, 0.4834], ["Se", "8f", 0.1782, 0.3725, 0.9019], ["S", "4e", 0, 0.3389, 0.25], ["S", "8f", 0.0788, 0.1266, 0.5742]], "relaxed_in": "r²SCAN+rVV10", "starting_structure": "a calculated one from the Alexandria database"}, "ground_state": {"method": "r²SCAN+rVV10", "program": "dft", "energy_above_hull_meV_per_atom": 93, "magnetic_order": "none"}, "notes_on_the_results": {"notes": ["By Löwdin's projections, As1's p orbital along the axis of Vzz holds 1.09 electrons, and the two across it 0.83 each on average; As2's p orbital along the axis of Vzz holds 1.16 electrons, and the two across it 0.88 each on average. These counts move charge from anions to cations, so they compare only between sites with like neighbours, and to about 0.03 electron. In our tests such counts followed large changes of a gradient, but not always those of about 10%.", "Where the asymmetry is near 1, Vzz's sign and axis say little.", "The remaining notes are on the crystal's structure and ground state.", "At its size, the gap in r²SCAN+rVV10 is typically 20 to 40% too narrow, by our tests, and can be under half the real one."]}, "run_times": {"this_property": ["r²SCAN+rVV10 single point with electric field gradients (18 atoms, 100 k-points): 13 s on 16 vCPUs (AMD EPYC).", "r²SCAN+rVV10 single point (18 atoms, 100 k-points): 23 s on 16 vCPUs (AMD EPYC).", "Together these used 9.6 vCPU-minutes."]}}